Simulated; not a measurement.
{"formula": "Rb2Ag2SrBr6", "space_group": "C2/m", "property": "refractive index and optical absorption", "method": {"name": "r²SCAN+rVV10 by independent particles, moved to HSE06's gap, without excitons, local fields, phonons or spin–orbit coupling", "program": "dft", "known_error": "In our tests on 54 crystals with direct gaps over 1.2 eV, it missed the refractive index measured below the gap by 3% on average, while Abbe numbers were about a quarter too high, and absorption near the edge was often only half the measured."}, "notes": ["The onsets share the error of HSE06's gap. In our tests on 80 compounds of Cu or Ag, HSE06 missed the measured gap by 0.35 eV on average, and was usually too narrow.", "The remaining notes are on the crystal's structure and ground state.", "r²SCAN+rVV10 puts Cu's and Ag's filled d levels too high, so such a compound's gap is typically 1 to 2 eV too narrow, and can close."], "values": {"refractive_index_at_long_wavelengths": 1.76, "electronic_permittivity": 3.1, "refractive_index_at_589_nm": 1.8, "refractive_index_at_589_nm_by_polarisation": {"at 10° from c": 1.76, "along b": 1.79, "at 19° from a": 1.84}, "birefringence_at_long_wavelengths": 0.066, "birefringence_at_589_nm": 0.072, "abbe_number": 27, "onset_of_direct_absorption_at_1_per_μm_eV": 4.08, "onset_above_band_gap_eV": 0.3, "onset_of_direct_absorption_at_10_per_μm_eV": 4.83, "direct_absorption_at_589_nm_per_μm": 0, "efficiency_of_an_ideal_solar_cell_0.5_μm_thick_by_direct_absorption_percent": 0.0}, "structure": {"cell": {"a": 14.615, "b": 7.857, "c": 7.72, "beta": 118.89}, "sites": [["Rb", "4i", 0.2434, 0, 0.6923], ["Ag", "4i", 0.4295, 0, 0.2965], ["Sr", "2a", 0, 0, 0], ["Br", "4i", 0.2291, 0, 0.1177], ["Br", "8j", 0.064, 0.2567, 0.3277]], "relaxed_in": "r²SCAN+rVV10", "starting_structure": "a calculated one from the Alexandria database"}, "ground_state": {"method": "r²SCAN+rVV10", "program": "dft", "energy_above_hull_meV_per_atom": 80, "magnetic_order": "none"}, "notes_on_the_results": {"notes": ["Every transition is moved up by 0.81 eV, which makes the least direct gap 3.93 eV, as in HSE06. The band gap in HSE06 is 3.78 eV, and without phonons nothing is absorbed between the two.", "The transition across r²SCAN+rVV10's least direct gap, at Γ, is forbidden or nearly so: its Kane energy 2|p|²/m is under 0.01 eV. The first transition at that point whose mean Kane energy is 1 eV or more lies 0.08 eV higher.", "Some polarisation reaches 1 per μm at 4.01 eV, and at 4.51 eV all of them do, a spread of 0.49 eV. The first polarisation lies along b and the last nearly perpendicular to the ab plane, 90° apart.", "Up to 11 eV, the mean ε₂, smoothed by 0.1 eV, has peaks of 1.5 at 5.5 eV and 4.5 at 7.6 eV."]}, "run_times": {"this_property": ["HSE06 single point with band energies (11 atoms, 3×3×3 k-mesh, bands at 5 k-points): 27 s on 16 vCPUs (Intel Xeon).", "r²SCAN+rVV10 single point with independent-particle optics (11 atoms, 48 k-points, 24-point k-mesh for the optics, 126 bands, k·p interpolation between the k-points): 2.0 min on 4 vCPUs (Intel Xeon).", "r²SCAN+rVV10 single point with independent-particle optics (11 atoms, 48 k-points, 1 k-point for the optics, 32 empty bands): 44 s on 4 vCPUs (Intel Xeon).", "Together these used 18 vCPU-minutes."]}}